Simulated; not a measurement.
{"formula": "Li2Fe2Cl7", "space_group": "C2/m", "property": "band gap", "method": {"name": "HSE06, without phonons or spin–orbit coupling", "program": "dft", "known_error": "In our tests on 44 magnetic insulators of 3d metals, HSE06 missed the measured gap, mostly an edge of absorption, by 0.7 eV on average, and was usually too wide."}, "notes": ["Whether the gap is direct is judged in the zone of the magnetic cell, which is twice as large as the crystal's primitive cell and folds its bands.", "The remaining notes are on the crystal's structure and ground state.", "r²SCAN+U+rVV10 can choose the wrong magnetic order, or give one to a crystal that really has none."], "structure": {"cell": {"a": 6.352, "b": 11.213, "c": 9.445, "beta": 106.05}, "sites": [["Li", "4g", 0, 0.1757, 0], ["Fe", "4i", 0.0871, 0, 0.7549], ["Cl", "2c", 0, 0, 0.5], ["Cl", "4i", 0.2147, 0, 0.1655], ["Cl", "8j", 0.2526, 0.1732, 0.8336]], "relaxed_in": "r²SCAN+U+rVV10 (U = 2.5 eV on Fe)", "starting_structure": "a calculated one from the Alexandria database"}, "values": {"band_gap_eV": 1.08, "gap_type": "direct", "least_direct_gap_eV": 1.08, "sizes_of_the_largest_moments_within_atomic_spheres_μB": {"Fe": 3.74, "Cl": 0.14}}, "ground_state": {"method": "r²SCAN+U+rVV10", "program": "dft", "energy_above_hull_meV_per_atom": 139, "band_gap_eV": 0.82, "magnetic_order": "antiferromagnetic"}, "run_times": {"this_property": ["HSE06 single point with band energies, 2 runs (22 atoms, 12 k-points, bands at 6 k-points, spin-polarised): 44 to 66 s each on 32 vCPUs (Intel Xeon).", "PBEsol+U single point, 2 runs (22 atoms, 6 k-points, spin-polarised): 12 to 16 s each on 4 vCPUs (Intel Xeon).", "PBEsol+U search for the lowest filling of the orbitals (22 atoms, 6 k-points, spin-polarised, light settings): 2.1 min on 4 vCPUs (Intel Xeon).", "Together these used 69 vCPU-minutes."]}}